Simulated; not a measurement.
{"formula": "BaNi4Bi12", "space_group": "Im-3", "property": "relaxed structure and formation energy", "method": {"name": "r²SCAN+rVV10", "program": "dft"}, "notes": ["A learned potential took the relaxation's first steps, and DFT finished it. No distortion of lower symmetry was looked for, except any that an order of spins or orbitals brings, so the crystal may be unstable against one.", "The values with spin–orbit coupling rest on a further run, with no atom moved. All the others leave it out. In our tests on four compounds of Pb, formation energies lay 0.12 eV per atom below measured enthalpies on average without the coupling, and 0.03 below with it.", "The hull is built from a list of measured and predicted phases of these elements, in the same method. Most of those were relaxed by a learned potential and then loosely by DFT, which in a few left the potential's cell as it was.", "In our tests the cohesive energies of 22 transition metals missed by 0.4 eV per atom on average, and a compound carries its elements' errors in proportion.", "Without spin–orbit coupling, which lowers free atoms of Tl, Pb, Bi and Po, the cohesive energy is too high.", "The states at the Fermi level are averaged over about 0.1 eV.", "The formation energy is relative to bcc Ba, ferromagnetic fcc Ni and rhombohedral Bi.", "Our list of phases has no other structure of this formula, so none was compared."], "structure": {"cell": {"a": 9.655}, "sites": [["Ba", "2a", 0, 0, 0], ["Ni", "8c", 0.25, 0.25, 0.25], ["Bi", "24g", 0, 0.1652, 0.3359]], "relaxed_in": "r²SCAN+rVV10", "before_relaxation": {"source": "a calculated one from the Alexandria database", "space_group": "Im-3", "cell": {"a": 9.791}, "sites": [["Ba", "2a", 0, 0, 0], ["Ni", "8c", 0.25, 0.25, 0.25], ["Bi", "24g", 0, 0.1662, 0.3354]]}}, "values": {"formation_energy_eV_per_atom": -0.137, "energy_above_hull_meV_per_atom": 9, "cohesive_energy_eV_per_atom": 3.22, "band_gap_eV": 0.0, "states_at_fermi_level_per_eV_per_atom": 0.62, "unenhanced_sommerfeld_coefficient_mJ_per_K2_per_mol_of_atoms": 1.46, "density_g_per_cm3": 10.63, "volume_Å3_per_atom": 26.47, "magnetic_order": "none", "formation_energy_with_spin_orbit_eV_per_atom": -0.097, "band_gap_with_spin_orbit_eV": 0.0, "states_at_fermi_level_with_spin_orbit_per_eV_per_atom": 0.62, "dimensions_of_bonding": 3, "is_polar": false, "nearest_neighbours_Å": {"Ni–Bi": 2.68, "Ba–Bi": 3.61}, "neighbours": {"Ba": "12 Bi at 3.61 Å [icosahedron]", "Ni": "6 Bi at 2.68 Å [octahedron, angles 84 to 96°]", "Bi": "2 Ni at 2.68 Å (128° apart), 2 Bi at 3.17 and 3.19 Å and 1 Ba at 3.61 Å [4 more Bi at 3.60 Å]"}, "lowest_mixture_of_other_formulas": [{"formula": "NiBi2", "space_group": "Pnnm", "share_of_atoms": 0.706, "formation_energy_eV_per_atom": -0.003, "structure_is_by_analogy": true}, {"formula": "BaBi2", "space_group": "P2_1/m", "share_of_atoms": 0.176, "formation_energy_eV_per_atom": -0.817, "structure_is_by_analogy": true}, {"formula": "Bi", "share_of_atoms": 0.118}], "energy_above_that_mixture_meV_per_atom": 9}, "notes_on_the_results": {"notes": ["The relaxed crystal is itself among the listed phases, one from Alexandria.", "No lower state came from starting with parallel or opposed spins. The first, coarse run had moments, which died in the relaxation."], "on_the_method": {"known_error": "On compounds with a large volume per atom in our tests, it missed measured formation enthalpies by 0.06 eV per atom and volumes by 1.7% on average. Its competing phases and elements may have used any of our builds. Put on one zero, their energies agreed within 0.13 meV per atom in nine of ten, but about one magnetic run in fifty ended in another state."}}, "run_times": {"relaxation_and_ground_state": ["The learned potential PET-OMat, first guess at the structure, which DFT may not use (17 atoms): 13 s on 4 vCPUs (AMD EPYC).", "r²SCAN+rVV10 single point, 3 runs (17 atoms): from 13 s (5×5×5 k-mesh, light settings) to 17 s (3×3×3 k-mesh, spin-polarised) on 4 vCPUs, summing to 43 s.", "r²SCAN+rVV10 single point, 7 runs: from 8 s (17 atoms, 5×5×5 k-mesh, spin-polarised, light settings) to 34 s (34 atoms, 54 k-points, spin-polarised, light settings) on 16 vCPUs, summing to 2.0 min.", "r²SCAN+rVV10 relaxation, 2 runs (17 atoms, 5×5×5 k-mesh, spin-polarised, 5 steps): 16 to 18 s each on 16 vCPUs.", "r²SCAN+rVV10 single point with band energies (17 atoms, 5×5×5 k-mesh, bands at 35 k-points): 14 s on 16 vCPUs (Intel Xeon).", "r²SCAN+rVV10 single point with density of states (17 atoms, 4×4×4 k-mesh, 8×8×8 k-mesh for the density of states): 14 s on 16 vCPUs (Intel Xeon).", "r²SCAN+rVV10+SOC single point with density of states (17 atoms, 4×4×4 k-mesh, 8×8×8 k-mesh for the density of states): 29 s on 16 vCPUs (AMD EPYC).", "Together these used 60 vCPU-minutes."]}}